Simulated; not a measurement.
{"material": "amorphous SiO₂/largely crystalline HfO₂ with an oxide layer of 75% Ac and 25% Gd", "family": "dipole layers between amorphous silica and largely crystalline hafnia", "design": {"dopant": "Gd", "codopant": "Ac", "share": 75}, "added_cations_1e14_per_cm2": {"Ac": 5.44, "Gd": 1.81}, "method": "Learned potentials made this structure. NEP89 quenched the two films, and PET-MAD relaxed them, and then, with every mass set to 25 u, melted the middle of the stack at 5000 K, held it at 3200 K for 4.5 ps, cooled it to 1400 K in 9 ps and then to 100 K, and relaxed it. r²SCAN in VASP at 420 eV (PAW, Γ point, dipole correction) then relaxed it for up to 12 steps, towards 0.12 eV/Å. Atoms tagged 0 stayed where the potentials put them, and those tagged 2 moved as one body. A threshold shift is the vacuum step of a blank, which is the same stack with a layer of HfO₂, less this stack's. The learned potential is poor for open 4f shells, so it melted Y in place of Gd, and only the DFT relaxation tells the two apart. There Gd is trivalent, with its 4f electrons held in the core, so their levels are left out of the gap. Our DFT code has no PAW file of Eu, Gd or Yb with 4f in the core, so VASP calculated these cells. The undoped ones are our DFT code's.", "check_against_measurements": "This method missed its check: for six elements, differences between mean shifts were 0.32 V off, where 0.25 was allowed and predicting no change gives 0.44. That supports a large change's direction, and not its size. The other quantities are unchecked. No measured shift was compared for Ac. Measured with Gd alone, in other stacks: about −0.35 V from a cap of unknown dose, though +0.11 V without the gate's silicon overlayer (Caraveo-Frescas et al., Applied Physics Letters, 2012).", "limits": "There is no silicon channel, gate metal or fixed charge, and the layer was put at the interface by hand. The potentials have no explicit long-range electrostatics. PET-MAD's energies favour large dipoles more than r²SCAN's do, so it probably exaggerates differences between layers. The slab's free faces can set its gap. The melt's height is fixed by an assumed volume for each oxide, which the added thickness mostly repeats.", "note": "This is one small glass. Its step scatters from glass to glass by 0.6 to 1.2 V, depending on the layer, so only the mean of many is a prediction. A state's shares are of its weight inside VASP's PAW spheres, and another division would give other shares.", "zero_of_the_shifts": "The blank only adds HfO₂ to HfO₂, which should shift nothing, yet its vacuum step lies 0.26 ± 0.05 V from that of the stack with no layer, for an unknown cause. So the zero of these shifts is unsure by about that much, and those from the blank were mostly more negative than the measured ones.", "threshold_shift_of_all_cells_V": {"mean": -0.62, "standard_error": 0.065, "cells": 128, "mean_from_the_stack_with_no_layer": -0.355}, "r2SCAN": {"vacuum_step_hafnia_less_silica_eV": -0.627, "slab_gap_eV": 4.253, "highest_filled_state_shares": {"Si": 0.0, "O": 0.9, "Hf": 0.07, "Ac": 0.03, "Gd": 0.0}, "lowest_empty_state_shares": {"Si": 0.0, "O": 0.18, "Hf": 0.76, "Ac": 0.03, "Gd": 0.02}, "threshold_shift_V": -1.394, "largest_force_left_eV_per_angstrom": 0.324, "dopants": {"Ac": {"effective_coordination_number": 5.88, "oxygen_bond_angstrom": 2.56, "share_of_its_oxygens_on_Si": 0.21, "share_of_its_oxygens_on_Hf": 0.72}, "Gd": {"effective_coordination_number": 4.38, "oxygen_bond_angstrom": 2.213, "share_of_its_oxygens_on_Si": 0.5, "share_of_its_oxygens_on_Hf": 0.38}}, "Si_O_Si_bridges": 44, "oxygens_on_one_Si": 8, "O_O_bonds": 0}, "structure_from_the_learned_potentials": {"cell_angstrom": [10.5, 10.5, 30.0], "elements": "Si O O Si O O Si O O O O O O O O O O O Si Si O Si O O O O Si Si O O Si O O Si Si O Si O Si Si O O O O Si Si O O O O O O O Si Si O O O Si Si Si O O Si O O O Si O O O Si O Hf Hf O Hf O O O Hf O O Hf O O O O O O Hf Hf Hf O O O O Hf O Hf Hf O O Hf Hf O O Hf O Hf Hf O Hf O Hf O Hf O O O O O Hf O O Hf O O O Hf O O O O O O O O O O O Hf O Hf O O O Ac O O O O Ac Gd O O O Ac O Ac O Gd Ac Ac", "tags": "11011001011100100110111101100100010001010000011110010010001101101000101011122212211221222112121122221112122112222112111122112212112121122122111211111111111111111111", "positions_angstrom": [[2.065, 1.271, 13.698], [3.711, 6.801, 9.929], [6.627, 9.704, 5.622], [9.729, 1.696, 12.349], [7.535, 5.594, 12.834], [6.718, 4.893, 7.816], [4.509, 2.993, 8.529], [5.878, 2.933, 9.386], [7.6, 8.615, 7.914], [8.557, 2.432, 13.117], [5.303, 5.586, 11.481], [7.347, 9.784, 10.56], [5.556, 5.339, 5.479], [1.045, 4.351, 6.14], [3.637, 10.047, 10.18], [8.348, 3.036, 8.479], [1.243, 9.675, 5.753], [7.532, 4.595, 10.454], [0.954, 5.933, 11.368], [0.204, 8.68, 6.53], [4.731, 7.958, 12.191], [7.924, 9.761, 12.096], [2.472, 0.106, 12.519], [0.967, 7.073, 10.188], [4.457, 6.346, 7.598], [9.304, 0.096, 12.182], [5.022, 7.09, 10.86], [7.862, 9.688, 6.699], [9.864, 2.401, 6.442], [1.153, 4.406, 10.77], [4.021, 10.445, 8.639], [7.293, 3.114, 6.031], [2.915, 6.08, 5.506], [0.879, 2.909, 10.123], [3.371, 5.82, 8.661], [4.822, 3.277, 6.95], [7.117, 3.914, 9.06], [0.572, 1.742, 13.261], [1.555, 5.878, 6.395], [6.645, 4.698, 11.806], [3.652, 4.265, 9.079], [3.831, 10.454, 5.518], [1.917, 5.953, 7.976], [3.85, 1.557, 8.728], [6.113, 4.17, 6.477], [2.246, 0.133, 10.887], [6.369, 7.5, 9.998], [9.108, 6.668, 14.519], [2.998, 2.585, 13.776], [1.891, 1.73, 6.371], [5.171, 9.845, 7.657], [1.942, 1.7, 10.508], [8.015, 0.734, 7.188], [0.844, 2.901, 6.876], [8.756, 6.678, 12.957], [9.223, 9.119, 6.021], [2.683, 10.059, 7.803], [0.941, 3.118, 8.489], [0.237, 8.437, 9.685], [7.592, 8.504, 9.548], [2.395, 0.167, 6.316], [2.068, 6.167, 12.516], [9.98, 6.195, 12.045], [8.362, 2.306, 7.008], [0.994, 9.639, 10.526], [4.749, 7.971, 5.6], [0.517, 7.113, 6.138], [4.431, 6.442, 5.984], [9.144, 8.137, 9.964], [0.293, 8.938, 8.136], [10.03, 2.355, 10.865], [5.069, 9.499, 6.058], [9.225, 4.608, 16.578], [6.121, 1.963, 20.321], [7.668, 5.656, 15.727], [3.719, 9.156, 22.702], [4.837, 7.407, 22.99], [6.202, 0.404, 24.463], [2.312, 10.139, 19.499], [3.718, 5.661, 22.702], [4.834, 0.406, 22.988], [4.033, 8.78, 15.308], [9.942, 2.573, 18.738], [7.5, 9.15, 24.091], [3.719, 2.158, 22.7], [7.492, 0.506, 19.763], [8.97, 5.653, 22.702], [6.246, 2.15, 22.504], [8.644, 0.4, 24.513], [2.084, 0.411, 15.068], [6.157, 5.407, 20.424], [2.252, 9.154, 24.095], [1.089, 5.773, 20.273], [3.395, 3.908, 24.514], [7.307, 3.654, 20.074], [2.248, 7.672, 20.34], [8.644, 3.898, 24.512], [4.834, 3.909, 22.988], [8.649, 7.402, 24.519], [7.497, 2.149, 24.089], [9.488, 8.594, 16.962], [4.794, 5.528, 19.074], [7.592, 2.414, 17.695], [2.249, 2.156, 24.09], [8.6, 4.445, 18.603], [0.953, 3.907, 24.464], [8.971, 9.15, 22.702], [0.757, 9.18, 20.331], [9.717, 9.241, 18.877], [10.088, 7.402, 22.994], [10.084, 3.901, 22.989], [1.0, 9.145, 22.511], [7.499, 5.651, 24.091], [10.215, 4.012, 20.872], [3.901, 9.016, 20.162], [3.401, 7.409, 24.521], [0.844, 2.455, 20.276], [5.27, 7.504, 20.843], [5.403, 1.461, 15.822], [4.966, 2.24, 18.679], [6.248, 9.148, 22.507], [6.207, 7.402, 24.464], [3.565, 3.865, 19.126], [10.315, 5.547, 18.733], [6.203, 3.905, 24.462], [2.249, 5.657, 24.094], [2.666, 6.043, 15.334], [0.996, 2.15, 22.506], [4.898, 3.701, 20.874], [8.777, 1.011, 18.306], [6.247, 5.652, 22.506], [2.094, 2.487, 18.567], [0.997, 5.65, 22.508], [7.779, 6.228, 19.677], [2.328, 5.501, 18.532], [3.395, 0.408, 24.513], [8.968, 2.149, 22.698], [4.886, 0.273, 20.843], [0.958, 7.401, 24.47], [0.953, 0.406, 24.464], [10.446, 0.524, 20.814], [5.851, 3.145, 16.874], [10.161, 7.469, 20.892], [10.085, 0.401, 22.989], [5.923, 3.436, 12.477], [8.098, 8.172, 12.606], [7.942, 7.418, 16.846], [4.378, 6.741, 17.059], [6.6, 3.876, 15.139], [4.55, 8.966, 18.331], [4.002, 4.015, 16.928], [2.198, 4.023, 20.626], [3.529, 0.443, 17.049], [5.727, 8.472, 14.009], [0.729, 8.129, 16.237], [6.822, 10.317, 13.164], [6.839, 4.957, 17.497], [7.691, 8.511, 20.393], [8.906, 10.44, 16.63], [1.958, 8.219, 14.284], [5.866, 6.564, 15.037], [6.672, 2.002, 13.926], [3.847, 4.762, 13.609], [1.129, 4.61, 16.735]]}, "structure_after_r2SCAN": {"cell_angstrom": [10.5, 10.5, 30.0], "elements": "Si O O Si O O Si O O O O O O O O O O O Si Si O Si O O O O Si Si O O Si O O Si Si O Si O Si Si O O O O Si Si O O O O O O O Si Si O O O Si Si Si O O Si O O O Si O O O Si O Hf Hf O Hf O O O Hf O O Hf O O O O O O Hf Hf Hf O O O O Hf O Hf Hf O O Hf Hf O O Hf O Hf Hf O Hf O Hf O Hf O O O O O Hf O O Hf O O O Hf O O O O O O O O O O O Hf O Hf O O O Ac O O O O Ac Gd O O O Ac O Ac O Gd Ac Ac", "tags": "11011001011100100110111101100100010001010000011110010010001101101000101011122212211221222112121122221112122112222112111122112212112121122122111211111111111111111111", "positions_angstrom": [[1.928, 1.179, 13.581], [3.682, 6.812, 9.915], [6.627, 9.704, 5.622], [9.61, 1.587, 12.237], [7.583, 5.454, 12.903], [6.718, 4.893, 7.816], [4.509, 2.993, 8.529], [5.889, 2.921, 9.362], [7.6, 8.615, 7.914], [8.382, 2.3, 12.933], [5.372, 5.706, 11.502], [7.324, 9.815, 10.458], [5.556, 5.339, 5.479], [1.045, 4.351, 6.14], [3.625, 10.018, 10.156], [8.348, 3.036, 8.479], [1.243, 9.675, 5.753], [7.554, 4.666, 10.41], [0.883, 5.849, 11.332], [0.204, 8.68, 6.53], [4.658, 8.076, 12.123], [7.859, 9.677, 12.006], [2.392, 0.01, 12.45], [0.798, 6.919, 10.096], [4.457, 6.346, 7.598], [9.273, -0.045, 12.138], [4.981, 7.16, 10.856], [7.862, 9.688, 6.699], [9.864, 2.401, 6.442], [0.948, 4.294, 10.796], [4.021, 10.445, 8.639], [7.293, 3.114, 6.031], [2.915, 6.08, 5.506], [0.779, 2.81, 10.099], [3.371, 5.82, 8.661], [4.822, 3.277, 6.95], [7.117, 3.914, 9.06], [0.475, 1.75, 13.088], [1.555, 5.878, 6.395], [6.639, 4.712, 11.756], [3.652, 4.265, 9.079], [3.831, 10.454, 5.518], [1.917, 5.953, 7.976], [3.85, 1.557, 8.728], [6.113, 4.17, 6.477], [2.2, 0.051, 10.835], [6.295, 7.536, 9.928], [8.783, 6.908, 14.566], [2.952, 2.408, 13.624], [1.891, 1.73, 6.371], [5.171, 9.845, 7.657], [1.861, 1.603, 10.433], [8.015, 0.734, 7.188], [0.844, 2.901, 6.876], [8.672, 6.697, 12.97], [9.223, 9.119, 6.021], [2.683, 10.059, 7.803], [0.941, 3.118, 8.489], [0.182, 8.355, 9.658], [7.549, 8.492, 9.525], [2.395, 0.167, 6.316], [2.121, 6.122, 12.299], [10.038, 6.239, 12.25], [8.362, 2.306, 7.008], [0.99, 9.494, 10.517], [4.749, 7.971, 5.6], [0.517, 7.113, 6.138], [4.431, 6.442, 5.984], [9.092, 8.1, 9.922], [0.293, 8.938, 8.136], [9.91, 2.176, 10.719], [5.069, 9.499, 6.058], [8.796, 4.418, 16.104], [5.762, 1.583, 19.851], [7.198, 5.48, 15.464], [3.341, 8.774, 22.175], [4.458, 7.026, 22.464], [5.823, 0.023, 23.936], [1.928, 9.725, 19.033], [3.339, 5.279, 22.175], [4.456, 0.024, 22.461], [3.699, 8.664, 15.21], [9.621, 2.167, 18.191], [7.122, 8.768, 23.564], [3.341, 1.776, 22.173], [7.105, 0.215, 19.136], [8.591, 5.272, 22.175], [5.867, 1.768, 21.977], [8.266, 0.018, 23.986], [1.732, 0.295, 14.916], [5.822, 4.982, 19.944], [1.873, 8.773, 23.568], [0.705, 5.411, 19.775], [3.017, 3.526, 23.987], [6.941, 3.246, 19.57], [1.849, 7.289, 19.83], [8.266, 3.517, 23.985], [4.456, 3.527, 22.461], [8.271, 7.02, 23.992], [7.118, 1.768, 23.562], [9.063, 8.228, 16.378], [4.415, 5.102, 18.66], [7.309, 2.166, 17.108], [1.87, 1.775, 23.563], [8.26, 4.064, 18.147], [0.574, 3.525, 23.937], [8.593, 8.768, 22.175], [0.318, 8.792, 19.768], [9.29, 8.944, 18.311], [9.71, 7.02, 22.467], [9.706, 3.52, 22.462], [0.622, 8.763, 21.984], [7.121, 5.269, 23.564], [9.806, 3.615, 20.35], [3.48, 8.649, 19.804], [3.022, 7.027, 23.994], [0.462, 2.059, 19.777], [4.836, 7.086, 20.374], [5.187, 1.18, 15.468], [4.631, 1.926, 18.229], [5.869, 8.766, 21.98], [5.829, 7.02, 23.938], [3.163, 3.501, 18.7], [9.954, 5.168, 18.239], [5.824, 3.523, 23.936], [1.87, 5.275, 23.567], [2.283, 5.881, 15.072], [0.617, 1.768, 21.979], [4.533, 3.305, 20.404], [8.397, 0.677, 17.682], [5.868, 5.27, 21.979], [1.801, 2.012, 18.2], [0.619, 5.269, 21.982], [7.448, 5.813, 19.267], [1.948, 5.119, 18.11], [3.017, 0.026, 23.986], [8.59, 1.767, 22.172], [4.514, -0.063, 20.367], [0.579, 7.019, 23.942], [0.575, 0.025, 23.937], [10.084, 0.128, 20.321], [5.456, 2.88, 16.494], [9.8, 7.09, 20.367], [9.707, 0.019, 22.462], [5.838, 3.404, 12.169], [8.013, 8.071, 12.386], [7.349, 7.203, 16.675], [3.917, 6.513, 16.829], [6.064, 3.776, 14.779], [4.353, 8.658, 18.087], [3.582, 3.658, 16.512], [1.791, 3.645, 20.176], [3.207, 0.174, 16.846], [5.507, 8.521, 14.068], [0.451, 7.966, 15.984], [6.727, 10.198, 13.017], [6.454, 4.66, 17.142], [7.184, 8.182, 19.688], [8.45, 10.053, 16.022], [1.695, 8.095, 14.03], [5.456, 6.408, 14.721], [6.393, 1.862, 13.615], [3.8, 4.646, 13.52], [0.754, 4.32, 16.235]]}, "run_times": ["melt and quench of 2 cells with the learned potential PET-MAD, 64 runs (164 atoms): 2,941 to 5,178 s each on 4 vCPUs (AMD EPYC, Intel Xeon).", "r²SCAN relaxation in VASP, 128 runs (164 atoms): 1,108 to 4,688 s each on 16 vCPUs (AMD EPYC, Intel Xeon).", "HSE06 single point in VASP, 4 runs (164 atoms): 1,620 to 2,258 s each on 16 vCPUs (AMD EPYC, Intel Xeon)."]}